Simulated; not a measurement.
{"formula": "Ag2InAlSe4", "space_group": "I-4", "property": "electric field gradients and quadrupole couplings", "method": {"name": "r²SCAN+rVV10", "program": "dft", "known_error": "In our tests on 74 crystals, 83 quadrupole couplings of various elements lay typically 10% from the measured ones, and within 25% four times in five, though small ones can be far off."}, "notes": ["The gradients are for atoms at rest. Vzz is the tensor's principal value of largest size. A coupling is the size of eQVzz/h, for the isotope's tabulated quadrupole moment Q (Stone, IAEA, INDC(NDS)-0833, 2021). A site's number counts its element's sites in the structure's order.", "Spin–orbit coupling is left out, which can move the gradients at and beside In. In our tests it moved some heavy elements' by next to nothing, and Bi's in Bi₂Se₃ by over half.", "The remaining notes are on the crystal's structure and ground state.", "r²SCAN+rVV10 puts Cu's and Ag's filled d levels too high, so such a compound's gap is typically 0.6 to 1.1 eV too narrow, and can close."], "caution": "Some of these results are doubtful; see the notes after them.", "structure": {"cell": {"a": 6.049, "c": 11.323}, "sites": [["Ag", "2a", 0, 0, 0], ["Ag", "2c", 0, 0.5, 0.25], ["In", "2b", 0, 0, 0.5], ["Al", "2d", 0, 0.5, 0.75], ["Se", "8g", 0.2292, 0.2652, 0.632]], "relaxed_in": "r²SCAN+rVV10", "starting_structure": "a calculated one from the Materials Project"}, "values": {"sites": {"Ag1": {"Vzz_1e21_V_per_m2": 1.6, "asymmetry": 0.0}, "Ag2": {"Vzz_1e21_V_per_m2": 5.32, "asymmetry": 0.0}, "In": {"Vzz_1e21_V_per_m2": -0.96, "asymmetry": 0.0, "isotope": "115In", "quadrupole_coupling_size_MHz": 18.0, "highest_NQR_line_MHz": 2.99}, "Al": {"Vzz_1e21_V_per_m2": 0.138, "asymmetry": 0.0, "Vzz_axis": "along c", "isotope": "27Al", "quadrupole_coupling_size_MHz": 0.489, "highest_NQR_line_MHz": 0.147}, "Se": {"Vzz_1e21_V_per_m2": -13.4, "asymmetry": 0.97}}}, "ground_state": {"method": "r²SCAN+rVV10", "program": "dft", "energy_above_hull_meV_per_atom": 1, "magnetic_order": "none"}, "notes_on_the_results": {"notes": ["By Löwdin's projections, Al's p orbital along the axis of Vzz holds 0.55 electrons, and the two across it 0.55 each on average. These counts move charge from anions to cations, so they compare only between sites with like neighbours, and to about 0.03 electron. So small an imbalance says little about the gradient.", "Where the asymmetry is near 1, Vzz's sign and axis say little."]}, "run_times": {"this_property": ["r²SCAN+rVV10 single point with electric field gradients (8 atoms, 200 k-points): 15 s on 4 vCPUs (AMD EPYC).", "r²SCAN+rVV10 single point (8 atoms, 200 k-points): 51 s on 4 vCPUs (Intel Xeon).", "Together these used 4.4 vCPU-minutes."]}}